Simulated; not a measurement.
{"formula": "NaTlUBr6", "space_group": "P-31c", "property": "band gap", "method": {"name": "HSE06, without phonons or spin–orbit coupling", "program": "dft", "known_error": "We have no test on such magnets, and in our tests on four magnetic dioxides of actinides HSE06 missed the measured gap by 0.3 eV on average."}, "notes": ["The least direct gap is taken within one spin.", "Spin–orbit coupling, which is left out, may narrow this gap.", "In our tests on 202 insulators with thallium, it took 0.15 eV off the gap in the median, and up to 1.0.", "The remaining notes are on the crystal's structure and ground state.", "The ground state's moments on uranium are the spins alone, without the orbital moments that spin–orbit coupling brings. The real moments on uranium, and their order, may be quite different, or they may vanish.", "r²SCAN+U can choose the wrong magnetic order, or give one to a crystal that really has none."], "caution": "Some of these results are doubtful; see the notes after them.", "values": {"band_gap_eV": 2.82, "gap_type": "indirect", "valence_top_at": "Γ", "conduction_bottom_at": "M", "least_direct_gap_eV": 2.9, "least_direct_gap_at": "Γ", "band_gap_with_spin_orbit_eV": null, "sizes_of_the_largest_moments_within_atomic_spheres_μB": {"U": 1.95}}, "structure": {"cell": {"a": 7.456, "c": 14.088}, "sites": [["Na", "2c", "1/3", "2/3", 0.25], ["Tl", "2b", 0, 0, 0], ["U", "2d", "2/3", "1/3", 0.25], ["Br", "12i", 0.0175, 0.3748, 0.634]], "relaxed_in": "r²SCAN+U (U = 1 eV on uranium)", "starting_structure": "a calculated one from the Alexandria database"}, "ground_state": {"method": "r²SCAN+U", "program": "dft", "energy_above_hull_meV_per_atom": 13, "band_gap_eV": 1.59, "band_gap_with_spin_orbit_eV": 1.3, "magnetic_order": "ferromagnetic", "kind_of_order_is_decided_in_this_method": false}, "notes_on_the_results": {"notes": ["Both edges belong to the majority spin.", "HSE06's state is the lower of two that were found with the d or f orbitals filled differently, by 88 meV per atom.", "HSE06 with spin–orbit coupling isn't set up here for magnets. The change that the coupling makes in r²SCAN+U would leave a gap of 2.52 eV, but what it does to this partly filled shell there needn't hold in HSE06.", "The remaining notes are on the crystal's structure and ground state.", "The magnetic order is undecided, since the lowest states are too close to rank with confidence. The spins lie 7.5 Å or more apart and hardly couple, so they would be paramagnetic at all but the lowest temperatures.", "The gap depends on the order: in r²SCAN+U and on the same k-points, another state, with opposed spins and no net moment, has a gap that is 0.09 eV wider."]}, "run_times": {"this_property": ["HSE06 single point with band energies (18 atoms, 12 k-points, bands at 2 k-points, spin-polarised): 13 min on 16 vCPUs (Intel Xeon).", "HSE06 single point with band energies (18 atoms, 12 k-points, bands at 2 k-points, spin-polarised): 1.9 min on 32 vCPUs (AMD EPYC).", "PBEsol+U single point, 2 runs (18 atoms, 4 k-points, spin-polarised): 14 to 17 s each on 4 vCPUs (Intel Xeon).", "PBEsol+U search for the lowest filling of the orbitals (18 atoms, 4 k-points, spin-polarised, light settings): 48 s on 4 vCPUs (Intel Xeon).", "Together these used 4.6 vCPU-hours."]}}